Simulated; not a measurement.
{"formula": "Cu2MnTi3Se8", "space_group": "R-3m", "property": "band gap", "method": {"name": "HSE06, without phonons or spin–orbit coupling", "program": "dft", "known_error": "In our tests HSE06 left no gap in two magnets that are measured to have one of about 1 eV or more."}, "notes": ["The calculation keeps the crystal's symmetry, so it could miss a gap that needs orbitals or charges to order, or atoms to pair.", "The remaining notes are on the crystal's structure and ground state.", "Without a U, r²SCAN can turn an insulating sulfide or selenide with moments into a metal, as r²SCAN did GaV₄S₈ in our tests, though most such metals had no gap in HSE06 either.", "r²SCAN can give a metal moments that are too large, or that the real one lacks, and can choose the wrong order."], "structure": {"cell": {"a": 7.384, "c": 18.583}, "sites": [["Cu", "6c", 0, 0, 0.3753], ["Mn", "3a", 0, 0, 0], ["Ti", "9d", 0.5, 0, 0.5], ["Se", "6c", 0, 0, 0.2462], ["Se", "18h", 0.1599, 0.8401, 0.0867]], "relaxed_in": "r²SCAN", "starting_structure": "a calculated one, made by putting other elements into a structure from the Materials Project or the Crystallography Open Database and relaxing it with the learned potential PET-OMat"}, "values": {"band_gap_eV": 0.0}, "ground_state": {"method": "r²SCAN", "program": "dft", "energy_above_hull_meV_per_atom": 10, "band_gap_eV": 0.0, "magnetic_order": "ferromagnetic"}, "notes_on_the_results": {"notes": ["It isn't counted as a half-metal in HSE06: the minority spin has a gap of 0.06 eV, but the Fermi level lies at or beyond its upper edge."]}, "run_times": {"this_property": ["HSE06 single point with band energies (14 atoms, 4×4×4 k-mesh, bands at 6 k-points, spin-polarised): 2.2 min on 16 vCPUs (AMD EPYC).", "HSE06 single point with band energies (14 atoms, 4×4×4 k-mesh, bands at 6 k-points, spin-polarised): 2.1 min on 32 vCPUs (Intel Xeon).", "PBEsol+U single point, 6 runs (14 atoms, 2×2×2 k-mesh, spin-polarised): 6 to 24 s each on 4 vCPUs (Intel Xeon), summing to 84 s.", "PBEsol+U search for the lowest filling of the orbitals (14 atoms, 2×2×2 k-mesh, spin-polarised, light settings): 2.8 min on 4 vCPUs (Intel Xeon).", "Together these used 2.0 vCPU-hours."]}}